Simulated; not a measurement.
{"material": "SrIn4", "space_group": "C2/m (12)", "method": "Plane-wave PAW DFT in our DFT code, on a perfect, fully ordered crystal, which may really be disordered, or stable only at another pressure or temperature. The main method, r²SCAN, relaxed it at 0 K within its space group, and searched its primitive cell for a lower electronic or magnetic state. Its Fermi surface is in r²SCAN, PBEsol, LAK (the meta-GGA of Lebeda, Aschebrock and Kümmel), HSE06 and r²SCAN with spin–orbit coupling, all from that structure and any moments, with no further search. Spin–orbit coupling is left out unless it's named. The interpolated bands were cut into sheets at a row of energies, for a thermal mean at 295 K, and Chambers's formula was summed over the electrons' semiclassical orbits on them, without magnetic breakdown. Except in any section on phonons, the scattering isn't calculated. Every state is assumed to have either the same mean free path λ or the same relaxation time, whose size then cancels from the weak-field Hall coefficient. In r²SCAN, PBEsol, LAK, HSE06 and r²SCAN with spin–orbit coupling the sheets are the program's coarser ones, since the run with the usual ones failed. The Hall tensors for assumed scattering in r²SCAN, PBEsol, LAK, HSE06 and r²SCAN with spin–orbit coupling, at 295 K, and any bands' parts of them, come instead from further runs, in which our own code summed the weak-field limit of Chambers's formula over the sheets' triangles, with no orbits. Those sheets were cut at the usual accuracy, though in PBEsol, LAK, HSE06 and r²SCAN with spin–orbit coupling without the program's optional refinement.", "definitions": "The Hall tensor R is that of E = (R B) × J, and is negative for electrons. Its mean is a third of its trace. The Hall density is 1/|eR|, from that mean, and counts the carriers only for a single round pocket. ρλ is the resistivity times an equal path, and its mean is that of the mean conductivity. The Hall mobility is the size of the mean R over the mean resistivity, so in an anisotropic metal it mixes directions. It's left out where the anisotropy is extreme, or puts it above the mobility for every choice of axes. The ballistic conductance is per area of the named plane. x lies along a, y in the plane of a and b, and z at right angles to both.", "tests": "Our tests, as shares of a Hall tensor's largest component (or of 0.5e-10 m³/C, if that is more), for assumed scattering: in the main method, finer meshes and sheets moved about 4,000 metals' tensors at 0 K by a median 0.3%, about one in 100 by over 10%, and the worst by 56%. Our own sum over the triangles stands in for the orbits where the usual sheets failed, where ρλ differs over tenfold between directions, or where the tensors at 0 and 295 K lie very far apart. In PBEsol, VASP with BoltzTraP2 repeated 131 cells of up to 8 atoms within a median 2.5% for equal paths and 5% for equal times, though a tenth were over about 20% off, and the worst 73%. The finer settings moved the mean transverse magnetoresistance at 100 T nm by a median 0.3% of itself and up to 20%, where it's over 0.001%. HSE06's k-mesh is twice as coarse as the others', and neither it nor the phonons' meshes were tested.", "lab_check": "Our Hall coefficients missed their lab check, which was fixed beforehand for equal paths. In 15 nonmagnetic compounds at room temperature, two of them silicides and none an aluminide, the main method's differed from the measured ones by a median 59%, with one sign wrong, and 5 of 14 elements' signs were wrong too. For equal times the compounds' differed by 57%, with no sign wrong. With the phonons' own scattering they differed by 39%, with no sign wrong, in the 14 that gave a value. Most of the measurements are of films or were read off figures, and three doubtful ones were left out. Other studies of three of our worst misses, which we looked for only afterwards, differ from those used by up to tenfold and lie nearer to ours, so these figures may overstate our errors up to twofold.", "series": ["The In–Sr system: Hall coefficients"], "doubts": ["Some of these results are doubtful; see the notes after them."], "with_the_phonons'_scattering": "Its phonons weren't calculated, so its stability is unchecked too.", "Hall_coefficient_at_295_K_for_assumed_scattering_1e-10_m3_C": {"r²SCAN": {"equal_mean_free_paths": {"xx": -6.66, "xz": -0.333, "yy": 1.29, "zx": -0.292, "zz": 2.13, "mean": -1.08}, "equal_relaxation_times": {"xx": -0.811, "xz": 0.756, "yy": 8.1, "zx": 0.229, "zz": 2.29, "mean": 3.2}}, "PBEsol": {"equal_mean_free_paths": {"xx": -4.65, "xz": -0.759, "yy": -1.04, "zx": -0.625, "zz": 1.52, "mean": -1.39}, "equal_relaxation_times": {"xx": -1.26, "xz": -0.291, "yy": 3.53, "zx": -0.258, "zz": 1.81, "mean": 1.36}}, "LAK": {"equal_mean_free_paths": {"xx": -7.02, "xz": -0.629, "yy": 3.18, "zx": -0.391, "zz": 2.37, "mean": -0.488}, "equal_relaxation_times": {"xx": -0.42, "xz": 0.711, "yy": 9.79, "zx": 0.205, "zz": 2.34, "mean": 3.9}}, "HSE06": {"equal_mean_free_paths": {"xx": -7.31, "xz": -0.04, "yy": 1.03, "zx": -0.175, "zz": 1.8, "mean": -1.49}, "equal_relaxation_times": {"xx": -1.25, "xz": 0.781, "yy": 7.65, "zx": 0.224, "zz": 1.79, "mean": 2.73}}, "r²SCAN with spin–orbit coupling": {"equal_mean_free_paths": {"xx": -8.61, "xz": -0.466, "yy": 1.12, "zx": -0.325, "zz": 1.74, "mean": -1.92}, "equal_relaxation_times": {"xx": -1.95, "xz": 0.389, "yy": 7.53, "zx": 0.056, "zz": 1.48, "mean": 2.35}}}, "its_mean_for_equal_paths": {"sign": "All 5 methods with a value have it negative, though they share that assumption.", "range_across_methods_1e-10_m3_C": 1.43, "as_percent_of_their_mean_size": 110.0, "equal_times_give_the_opposite_sign_in": ["r²SCAN", "PBEsol", "LAK", "HSE06", "r²SCAN with spin–orbit coupling"]}, "by_band_in_r²SCAN_for_equal_paths": {"about": "The bands near the Fermi level, upwards in energy, but for those with next to no part. Two that a screw axis sticks together on a face of the zone count as one.", "bands": [{"percent_of_the_conductivity": 0.3, "part_of_the_mean_Hall_coefficient_1e-10_m3_C": 0.421}, {"percent_of_the_conductivity": 10.0, "part_of_the_mean_Hall_coefficient_1e-10_m3_C": 4.06}, {"percent_of_the_conductivity": 43.3, "part_of_the_mean_Hall_coefficient_1e-10_m3_C": 4.51}, {"percent_of_the_conductivity": 35.1, "part_of_the_mean_Hall_coefficient_1e-10_m3_C": -6.9}, {"percent_of_the_conductivity": 11.2, "part_of_the_mean_Hall_coefficient_1e-10_m3_C": -3.03}, {"percent_of_the_conductivity": 0.1, "part_of_the_mean_Hall_coefficient_1e-10_m3_C": -0.147}]}, "magnetoresistance": {"about": "The rise of the resistivity in a field, in % and to no finer than 0.001, for equal paths. It depends only on the field times the path. A mean is over fields and currents along x, y and z. These values have no lab check.", "transverse_mean": {"r²SCAN": {"100 T nm": 4.5, "1000 T nm": 97.0}, "PBEsol": {"100 T nm": 4.7, "1000 T nm": 96.0}, "LAK": {"100 T nm": 4.5, "1000 T nm": 97.0}, "HSE06": {"100 T nm": 4.5, "1000 T nm": 97.0}, "r²SCAN with spin–orbit coupling": {"100 T nm": 4.0, "1000 T nm": 92.0}}, "longitudinal_mean": {"r²SCAN": {"100 T nm": 2.2, "1000 T nm": 38.0}, "PBEsol": {"100 T nm": 2.4, "1000 T nm": 40.0}, "LAK": {"100 T nm": 2.1, "1000 T nm": 36.0}, "HSE06": {"100 T nm": 2.2, "1000 T nm": 37.0}, "r²SCAN with spin–orbit coupling": {"100 T nm": 1.9, "1000 T nm": 35.0}}, "in_r²SCAN_at_100_T_nm": {"field along x": {"current along x": 1.6, "current along y": 4.8, "current along z": 5.4}, "field along y": {"current along x": 2.9, "current along y": 1.8, "current along z": 4.6}, "field along z": {"current along x": 3.6, "current along y": 5.9, "current along z": 3.2}}}, "Fermi_surface": {"r²SCAN": {"rho_lambda_1e-16_ohm_m2": {"xx": 22.5, "xz": -0.477, "yy": 19.3, "zx": -0.477, "zz": 40.7, "mean": 24.8}, "mean_speed_1e5_m_s": 7.77, "ballistic_conductance_1e15_S_m2": {"(001)": 0.215, "(100)": 0.299, "(010)": 0.351, "(110)": 0.346, "(101)": 0.257, "(011)": 0.325, "(111)": 0.314}}, "PBEsol": {"rho_lambda_1e-16_ohm_m2": {"xx": 20.5, "xz": -0.863, "yy": 18.1, "zx": -0.863, "zz": 34.0, "mean": 22.5}, "mean_speed_1e5_m_s": 7.41, "ballistic_conductance_1e15_S_m2": {"(001)": 0.248, "(100)": 0.335, "(010)": 0.379, "(110)": 0.374, "(101)": 0.293, "(011)": 0.354, "(111)": 0.346}}, "LAK": {"rho_lambda_1e-16_ohm_m2": {"xx": 23.7, "xz": -0.273, "yy": 19.8, "zx": -0.273, "zz": 44.8, "mean": 26.1}, "mean_speed_1e5_m_s": 7.94, "ballistic_conductance_1e15_S_m2": {"(001)": 0.199, "(100)": 0.283, "(010)": 0.339, "(110)": 0.334, "(101)": 0.24, "(011)": 0.312, "(111)": 0.3}}, "HSE06": {"rho_lambda_1e-16_ohm_m2": {"xx": 22.4, "xz": -0.645, "yy": 18.9, "zx": -0.645, "zz": 41.0, "mean": 24.6}, "mean_speed_1e5_m_s": 8.51, "ballistic_conductance_1e15_S_m2": {"(001)": 0.215, "(100)": 0.302, "(010)": 0.357, "(110)": 0.351, "(101)": 0.258, "(011)": 0.33, "(111)": 0.318}}, "r²SCAN with spin–orbit coupling": {"rho_lambda_1e-16_ohm_m2": {"xx": 23.0, "xz": -0.27, "yy": 20.6, "zx": -0.27, "zz": 42.8, "mean": 26.0}, "mean_speed_1e5_m_s": 7.53, "ballistic_conductance_1e15_S_m2": {"(001)": 0.205, "(100)": 0.29, "(010)": 0.331, "(110)": 0.328, "(101)": 0.245, "(011)": 0.307, "(111)": 0.297}}}, "at_0_K": {"Hall_coefficient_1e-10_m3_C": {"r²SCAN": {"equal_mean_free_paths": {"xx": -8.51, "xz": 0.349, "yy": 1.2, "zx": 0.074, "zz": 1.85, "mean": -1.82}, "equal_relaxation_times": {"xx": -1.62, "xz": 0.797, "yy": 8.38, "zx": 0.219, "zz": 2.22, "mean": 2.99}}}, "largest_change_of_a_component_with_finer_meshes_and_sheets_in_r²SCAN": {"equal_mean_free_paths": {"1e-10_m3_C": 0.016, "percent_of_the_largest_component": 0.2}, "equal_relaxation_times": {"1e-10_m3_C": 0.009, "percent_of_the_largest_component": 0.1}}}, "copper_calculated_likewise": {"Hall_coefficient_at_295_K_1e-10_m3_C": {"with_the_phonons'_scattering": {"r²SCAN": -0.399, "PBEsol": -0.389, "RPBE": -0.477}, "equal_mean_free_paths": {"r²SCAN": -0.357, "PBEsol": -0.358, "LAK": -0.35, "HSE06": -0.375}, "equal_relaxation_times": {"r²SCAN": -0.452, "PBEsol": -0.453, "LAK": -0.444, "HSE06": -0.472}}, "transverse_magnetoresistance_at_100_T_nm_percent": {"r²SCAN": 0.027, "PBEsol": 0.027, "LAK": 0.027, "HSE06": 0.028}}, "structure_in_r²SCAN": {"conventional_cell": {"lengths_A": [12.3192, 5.1349, 9.9636], "angles_deg": [90.0, 115.21, 90.0]}, "primitive_vectors_A": [[6.1596, -2.5674, 0.0], [6.1596, 2.5674, 0.0], [-4.2433, 0.0, 9.0148]], "fractional_sites": [["Sr", 0.1598, 0.1598, 0.2138], ["Sr", 0.8402, 0.8402, 0.7862], ["In", 0.1482, 0.1482, 0.5619], ["In", 0.8518, 0.8518, 0.4381], ["In", 0.1649, 0.1649, 0.8654], ["In", 0.8351, 0.8351, 0.1346], ["In", 0.4273, 0.4273, 0.5922], ["In", 0.5727, 0.5727, 0.4078], ["In", 0.4304, 0.4304, 0.0853], ["In", 0.5696, 0.5696, 0.9147]]}, "notes_on_the_results": {"doubts": ["The mean Hall coefficient's sign depends on the scattering: r²SCAN's for equal paths is the opposite of that for equal times, and so may be wrong.", "In r²SCAN its bands' parts of the mean Hall coefficient for equal paths nearly cancel, so unequal scattering could change even its sign.", "In r²SCAN its ρλ differs 2.1-fold between directions, so a polycrystal's Hall coefficient can lie far from this mean."]}, "run_times": ["r²SCAN relaxation of the crystal, with a search for lower electronic states, in our DFT code (10 atoms): 424 s on 32 vCPUs (Intel Xeon).", "r²SCAN Fermi sheets at 295 K, with their orbits in a magnetic field, in our DFT code, in which at least one calculation stopped for want of memory: 179 s on 16 vCPUs (Intel Xeon).", "r²SCAN Fermi sheets at 295 K, with their orbits in a magnetic field, in our DFT code (10 atoms): 79 s on 16 vCPUs (AMD EPYC).", "r²SCAN Fermi sheets at 0 K, with their orbits in a magnetic field, in our DFT code, 2 runs (10 atoms): 55 to 243 s each on 16 vCPUs (AMD EPYC, Intel Xeon).", "PBEsol Fermi sheets at 295 K, with their orbits in a magnetic field, in our DFT code, in which at least one calculation stopped for want of memory: 77 s on 16 vCPUs (AMD EPYC).", "PBEsol Fermi sheets at 295 K, with their orbits in a magnetic field, in our DFT code (10 atoms): 62 s on 16 vCPUs (AMD EPYC).", "LAK Fermi sheets at 295 K, with their orbits in a magnetic field, in our DFT code, in which at least one calculation stopped for want of memory: 117 s on 16 vCPUs (AMD EPYC).", "LAK Fermi sheets at 295 K, with their orbits in a magnetic field, in our DFT code (10 atoms): 85 s on 16 vCPUs (Intel Xeon).", "HSE06 Fermi sheets at 295 K, with their orbits in a magnetic field, in our DFT code, in which at least one calculation stopped for want of memory: 154 s on 16 vCPUs (AMD EPYC).", "HSE06 Fermi sheets at 295 K, with their orbits in a magnetic field, in our DFT code (10 atoms): 90 s on 16 vCPUs (Intel Xeon).", "r²SCAN with spin–orbit coupling Fermi sheets at 295 K, with their orbits in a magnetic field, in our DFT code, in which at least one calculation stopped for want of memory: 615 s on 16 vCPUs (Intel Xeon).", "r²SCAN with spin–orbit coupling Fermi sheets at 295 K, with their orbits in a magnetic field, in our DFT code (10 atoms): 138 s on 16 vCPUs (AMD EPYC).", "r²SCAN Fermi sheets at 295 K, for the sum over their triangles, in our DFT code (10 atoms): 578 s on 16 vCPUs (Intel Xeon).", "PBEsol Fermi sheets at 295 K, for the sum over their triangles, in our DFT code (10 atoms): 117 s on 16 vCPUs (Intel Xeon).", "LAK Fermi sheets at 295 K, for the sum over their triangles, in our DFT code (10 atoms): 59 s on 16 vCPUs (AMD EPYC).", "HSE06 Fermi sheets at 295 K, for the sum over their triangles, in our DFT code (10 atoms): 101 s on 16 vCPUs (AMD EPYC).", "r²SCAN with spin–orbit coupling Fermi sheets at 295 K, for the sum over their triangles, in our DFT code (10 atoms): 582 s on 16 vCPUs (Intel Xeon)."]}